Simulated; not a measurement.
{"formula": "La2Zn5Ge3", "space_group": "Ibam", "property": "orbital make-up of the electronic states", "method": {"name": "r²SCAN, with Löwdin's projections of the states", "program": "our DFT code", "known_error": "In our tests on 61 crystals, our DFT code and VASP agreed within 0.05 eV on a centre and 1 point on a share nine times in ten, but another choice of orbitals often changes a share by 10 to 60% of itself, and typically moves a centre by 0.1 eV, or by 0.3 for an early metal's d and 0.7 for a metal's p."}, "notes": ["Our DFT code projects the states on free atoms' orbitals, made orthogonal by Löwdin's method, and our own script averages over energy, so counts and shares are approximate.", "A shell's centre is the mean energy of the middle 80% of its filled states, over all its element's atoms, and its marks are the means around their 10% and 90% points. Its count includes its share of the bonds, so a formally empty shell has one too.", "In our tests against measurement (in arXiv:1505.05245 and arXiv:2007.11150), r²SCAN put the d states of Zn and Cd 1.6 to 3.2 eV too high.", "Energies are from the Fermi level, and states are counted down to −12 eV, or −17 for La 5d, Zn 3d, Ge 4s and Ge 4p. A shell may have gaps between its marks, so its centre is a mean and needn't be a level. Weight in a distant band can pull a mark far out, and the centre too.", "Densities of states are of both spins, and are converged to about 5%, except beside narrow peaks and in dips. Those at the Fermi level are averaged over about 0.1 eV, so beside a steep edge they take in its tail.", "The rest of the states lies in shells that aren't named, such as most elements' outer s, or in no orbital, as between the atoms. Most metals' empty p shells aren't projected on, so their neighbours' counts and shares take in part of that weight.", "The d shell of La is wide enough to take in part of the neighbours' states, so its weight in the filled states and at the Fermi level can be too high.", "The f shell of La is empty in the free atom, so its count is mixed in from other states, and its weight in the filled states and at the Fermi level depends much on the projection."], "structure": {"cell": {"a": 10.367, "b": 12.342, "c": 6.075}, "sites": [["La", "8j", 0.2366, 0.3758, 0], ["Zn", "4a", 0, 0, 0.25], ["Zn", "8g", 0, 0.232, 0.25], ["Zn", "8j", 0.1176, 0.6372, 0], ["Ge", "4b", 0.5, 0, 0.25], ["Ge", "8j", 0.1441, 0.1182, 0]], "relaxed_in": "r²SCAN", "starting_structure": "a calculated one from the Alexandria database"}, "values": {"filled_shells": {"La 5d": {"electrons_per_atom": 2.5, "centre_eV": -2.98, "lower_mark_eV": -8.2, "upper_mark_eV": -0.7}, "La 4f": {"electrons_per_atom": 0.2, "centre_eV": -1.74, "lower_mark_eV": -5.5, "upper_mark_eV": -0.2}, "Zn 3d": {"electrons_per_atom": 9.9, "centre_eV": -7.99, "lower_mark_eV": -8.4, "upper_mark_eV": -7.5}, "Ge 4s": {"electrons_per_atom": 1.5, "centre_eV": -9.11, "lower_mark_eV": -10.9, "upper_mark_eV": -4.1}, "Ge 4p": {"electrons_per_atom": 3.5, "centre_eV": -3.32, "lower_mark_eV": -6.9, "upper_mark_eV": -1.3}}, "states_at_the_fermi_level_per_eV_per_atom": 0.24, "mean_states_per_eV_per_atom_in_ranges_from_the_fermi_level": {"−1.5 to 0 eV": 0.25, "−0.3 to 0 eV": 0.21, "0 to 0.3 eV": 0.31, "0 to 1.5 eV": 0.55}, "shares_at_the_fermi_level_percent": {"La 5d": 34, "Ge 4p": 22, "La 4f": 11, "Ge 4s": 3, "Zn 3d": 1, "the rest": 28}, "states_at_the_fermi_level_per_eV_per_atom_of_its_element": {"La 5d": 0.42, "La 4f": 0.13, "Zn 3d": 0.007, "Ge 4s": 0.024, "Ge 4p": 0.18}}, "ground_state": {"method": "r²SCAN", "program": "our DFT code", "energy_above_hull_meV_per_atom": 12, "magnetic_order": "none"}, "notes_on_the_results": {"notes": ["Within 1.5 eV of the Fermi level the density of states, per eV and atom and averaged over about 0.1 eV, is highest (1.18) at the upper end of that range. Within 1.5 eV of the Fermi level it is lowest (0.19) at −0.10 eV."]}, "run_times": {"this_property": ["Our DFT code, r²SCAN single point with density of states (20 atoms, 7×7×7 k-mesh, 13×13×13 k-mesh for the density of states): 2.5 min on 16 vCPUs (AMD EPYC)."]}}